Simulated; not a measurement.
{"formula": "CaAgP", "space_group": "P4/nmm", "property": "band gap", "method": {"name": "HSE06, without phonons or spin–orbit coupling, but for the values that name the coupling", "program": "dft", "known_error": "In our tests on 80 compounds of Cu or Ag, HSE06 missed the measured gap by 0.35 eV on average, and was usually too narrow."}, "values": {"band_gap_eV": 0.86, "gap_type": "direct", "valence_top_at": "Γ", "conduction_bottom_at": "Γ", "least_direct_gap_eV": 0.86, "band_gap_with_spin_orbit_eV": 0.86}, "structure": {"origin_choice": 2, "cell": {"a": 4.159, "c": 7.108}, "sites": [["Ca", "2c", 0.25, 0.25, 0.3336], ["Ag", "2a", 0.75, 0.25, 0], ["P", "2c", 0.25, 0.25, 0.7468]], "relaxed_in": "r²SCAN", "starting_structure": "a calculated one from the Alexandria database"}, "ground_state": {"method": "r²SCAN", "program": "dft", "energy_above_hull_meV_per_atom": 62, "band_gap_eV": 0.52, "magnetic_order": "none"}, "notes_on_the_results": {"notes": ["Spin–orbit coupling doesn't change the gap in r²SCAN on this structure, and so is taken not to change HSE06's.", "The remaining notes are on the crystal's structure and ground state.", "The crystal lies 62 meV per atom above another structure of this formula, a measured one (COD 7209300) in space group P-62m."]}, "run_times": {"this_property": ["HSE06 single point with band energies (6 atoms, 128 k-points, bands at 3 k-points): 18 s on 16 vCPUs (Intel Xeon).", "r²SCAN+SOC single point with band energies (6 atoms, 128 k-points, with a search for the band edges over many further k-points): 9 s on 16 vCPUs (Intel Xeon).", "Together these used 7.2 vCPU-minutes.", "Of these, the runs added for a study of the band edges with spin–orbit coupling (methods run: r²SCAN+SOC) used 2.4 vCPU-minutes.", "A calculation may also rest on runs that weren't added for it."]}}